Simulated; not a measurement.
{"formula": "CaAcPTe", "space_group": "R3m", "property": "spin–orbit splittings at the band edges", "method": {"name": "r²SCAN with spin–orbit coupling", "program": "dft", "known_error": "In our tests on 11 semiconductors with no atom heavier than tellurium, r²SCAN's split-off energies were typically 5% under the measured ones (in Carrier and Wei, arXiv:cond-mat/0403409), while its gaps are usually too narrow, and its spin splittings have had only one test against measurement (Sakano et al., arXiv:1205.3005)."}, "notes": ["The bands, and so the gap, were made self-consistent with spin–orbit coupling, with no atom moved.", "Coordinates of k are in the reciprocal axes of the conventional cell.", "The remaining notes are on the crystal's structure and ground state.", "The gap in r²SCAN+rVV10 is typically 20 to 30% too narrow, by our tests.", "With spin–orbit coupling a gap in r²SCAN+rVV10 is usually too narrow, so it needn't be nearer the real one than the gap without."], "structure": {"cell": {"a": 4.466, "c": 21.977}, "sites": [["Ca", "3a", 0, 0, 0], ["Ac", "3a", 0, 0, 0.4792], ["P", "3a", 0, 0, 0.7401], ["Te", "3a", 0, 0, 0.2468]], "relaxed_in": "r²SCAN+rVV10", "starting_structure": "a calculated one from the Alexandria database"}, "values": {"r²SCAN_gap_without_the_coupling_eV": 1.31, "r²SCAN_gap_with_the_coupling_eV": 1.14, "valence_top_at": "Γ", "conduction_bottom_at": "near k = (0.01, 0.49, 1.01)", "valence_split_off_energy_eV": 0.46, "valence_spin_splitting_meV": 0, "valence_spin_splitting_coefficient_α_eV_Å": "under 0.05", "conduction_spin_splitting_meV": 6, "conduction_spin_splitting_coefficient_α_eV_Å": 0.28}, "ground_state": {"method": "r²SCAN+rVV10", "program": "dft", "energy_above_hull_meV_per_atom": 49, "magnetic_order": "none"}, "notes_on_the_results": {"notes": ["Without the coupling, the valence edge at Γ has three levels within 41 meV. With it, the second pair of levels there lies 51 meV lower than the first, and the third 491 meV lower. That fits one threefold level which the crystal field has split, with a split-off energy of 465 meV, though the levels' orbitals weren't examined.", "Without the coupling, the conduction edge isn't a threefold level that lies clear of the other bands, so it gets no split-off energy.", "Spins at the valence edge: the band's two branches lie within 1 meV of each other. Near Γ they have no splitting that is linear in k, or one with a coefficient under 0.05 eV Å. The fit gives about 0.011, which is too small to be resolved here.", "Spins at the conduction edge: the band's two branches lie 6.1 meV apart. The edge lies 0.011 Å⁻¹ from the zone-boundary point k = (0, 0.5, 1), where time reversal makes them meet, and 1.4 meV lower than the band there. Near that point they part by 2αk, with a linear coefficient α of 0.28 eV Å along [1 0 0] and next to nothing across it. The spins keep mostly to one axis, roughly along [1 3 −1]. Their component along it makes up 98% of their squared length, with each direction of k weighted by its splitting squared. The points that are equivalent to it, or nearly, have other axes, and over them all the share is 43%. Rashba's pattern makes up 56% of the spins' squared length, with the same weights."]}, "run_times": {"this_property": ["r²SCAN single point, 2 runs (4 atoms): 7 s (108 k-points) and 15 s (338 k-points) on 4 vCPUs (Intel Xeon).", "r²SCAN single point with band energies, 2 runs (4 atoms, 108 k-points): 8 s (bands at 8 k-points) and 16 s (bands at 69 k-points) on 4 vCPUs (Intel Xeon).", "r²SCAN+SOC single point with band energies (4 atoms, 108 k-points, with a search for the band edges over many further k-points): 18 s on 16 vCPUs (AMD EPYC).", "Together these used 7.9 vCPU-minutes."]}}